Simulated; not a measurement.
{"formula": "MgGaF5", "space_group": "P2_12_12_1", "property": "band gap", "method": {"name": "HSE06, without phonons or spin–orbit coupling, but for the values that name the coupling", "program": "dft"}, "notes": ["Coordinates of k are in the reciprocal axes of the conventional cell."], "values": {"band_gap_eV": 8.12, "gap_type": "direct", "valence_top_at": "Γ", "conduction_bottom_at": "Γ", "least_direct_gap_eV": 8.12, "band_gap_with_spin_orbit_eV": 8.12}, "structure": {"cell": {"a": 4.717, "b": 5.383, "c": 12.34}, "sites": [["Mg", "4a", 0.2357, 0.1556, 0.1107], ["Ga", "4a", 0.2381, 0.8481, 0.8912], ["F", "4a", 0.059, 0.8383, 0.0466], ["F", "4a", 0.0705, 0.5498, 0.8636], ["F", "4a", 0.0768, 0.5364, 0.6386], ["F", "4a", 0.0969, 0.1158, 0.2575], ["F", "4a", 0.0948, 0.8577, 0.4519]], "relaxed_in": "r²SCAN", "starting_structure": "a guess, made by putting other elements into another crystal's structure, and relaxing or resizing it with learned potentials"}, "ground_state": {"method": "r²SCAN", "program": "dft", "energy_above_hull_meV_per_atom": 37, "band_gap_eV": 6.61, "magnetic_order": "none"}, "notes_on_the_results": {"notes": ["The valence bands are as high at a point near k = (0, 0.11, 0), to within 0.01 eV.", "Spin–orbit coupling doesn't change the gap in r²SCAN on this structure, and so is taken not to change HSE06's."], "on_the_method": {"known_error": "In our tests on 19 halides to which it gave over 6 eV, HSE06 was 2 eV narrower than the measured gap on average."}}, "run_times": {"this_property": ["HSE06 single point with band energies (28 atoms, 18 k-points, bands at 8 k-points): 26 s on 16 vCPUs (AMD EPYC).", "r²SCAN+SOC single point with band energies (28 atoms, 32 k-points, with a search for the band edges over many further k-points): 88 s on 16 vCPUs (AMD EPYC).", "Together these used 30 vCPU-minutes.", "Of these, the runs added for a study of the band edges with spin–orbit coupling (methods run: r²SCAN+SOC) used 23 vCPU-minutes.", "A calculation may also rest on runs that weren't added for it."]}}